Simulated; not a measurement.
{"formula": "Sr3GaBi", "space_group": "C2/m", "property": "electric field gradients and quadrupole couplings", "method": {"name": "r²SCAN+rVV10", "program": "dft", "known_error": "In our tests on 74 crystals, 83 quadrupole couplings of various elements lay typically 10% from the measured ones, and within 25% four times in five, though small ones can be far off."}, "notes": ["The gradients are for atoms at rest. Vzz is the tensor's principal value of largest size. A coupling is the size of eQVzz/h, for the isotope's tabulated quadrupole moment Q (Stone, IAEA, INDC(NDS)-0833, 2021, and for Bi arXiv:2503.19488). A site's number counts its element's sites in the structure's order. The gradients are calculated with harder PAW data than usual, which can change the gradients at elements other than Bi by about a tenth.", "Spin–orbit coupling is left out, which can move the gradients at and beside Bi. In our tests it moved some heavy elements' by next to nothing, and Bi's in Bi₂Se₃ by over half."], "caution": "Some of these results are doubtful; see the notes after them.", "structure": {"cell": {"a": 17.543, "b": 4.543, "c": 9.327, "beta": 95.09}, "sites": [["Sr", "4i", 0.0499, 0, 0.1752], ["Sr", "4i", 0.2417, 0, 0.8129], ["Sr", "4i", 0.3922, 0, 0.4365], ["Ga", "4i", 0.213, 0, 0.4385], ["Bi", "4i", 0.3919, 0, 0.0764]], "relaxed_in": "r²SCAN+rVV10", "starting_structure": "a calculated one from the Alexandria database"}, "values": {"sites": {"Sr1": {"Vzz_1e21_V_per_m2": -1.23, "asymmetry": 0.34, "isotope": "87Sr", "quadrupole_coupling_size_MHz": 9.11, "highest_NQR_line_MHz": 1.5}, "Sr2": {"Vzz_1e21_V_per_m2": 2.25, "asymmetry": 0.0, "isotope": "87Sr", "quadrupole_coupling_size_MHz": 16.6, "highest_NQR_line_MHz": 2.76}, "Sr3": {"Vzz_1e21_V_per_m2": 3.35, "asymmetry": 0.04, "isotope": "87Sr", "quadrupole_coupling_size_MHz": 24.7, "highest_NQR_line_MHz": 4.12}, "Ga": {"Vzz_1e21_V_per_m2": -2.29, "asymmetry": 0.17, "isotope": "69Ga", "quadrupole_coupling_size_MHz": 9.46, "highest_NQR_line_MHz": 4.76}, "Bi": {"Vzz_1e21_V_per_m2": 16.4, "asymmetry": 0.5, "Vzz_axis": "towards a neighbouring Sr", "isotope": "209Bi", "quadrupole_coupling_size_MHz": 168, "highest_NQR_line_MHz": 27.4}}}, "ground_state": {"method": "r²SCAN+rVV10", "program": "dft", "energy_above_hull_meV_per_atom": 116, "magnetic_order": "none"}, "notes_on_the_results": {"notes": ["By Löwdin's projections, Bi's p orbital along the axis of Vzz holds 1.30 electrons, and the two across it 1.33 each on average. These counts move charge from anions to cations, so they compare only between sites with like neighbours, and to about 0.03 electron. In our tests an imbalance of under 0.2 electron followed the gradient poorly.", "At Sr1, Sr2, Sr3 and Ga, a coarser mesh of k-points may change the gradient by up to a quarter, or by 0.04 × 10²¹ V/m² where it is small."]}, "run_times": {"this_property": ["r²SCAN+rVV10 single point with electric field gradients, 2 runs (10 atoms, 800 eV cutoff): 75 s (540 k-points) and 4.4 min (1,260 k-points) on 16 vCPUs.", "r²SCAN+rVV10 single point (10 atoms, 270 k-points): 35 s on 16 vCPUs (Intel Xeon).", "Together these used 1.7 vCPU-hours."]}}